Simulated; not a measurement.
{"formula": "C16H12F3N3O3S", "space_group": "P-1", "property": "orbital make-up of the electronic states", "method": {"name": "r²SCAN+rVV10, with Löwdin's projections of the states", "program": "our DFT code", "known_error": "In our tests on 61 crystals, our DFT code and VASP agreed within 0.05 eV on a centre and 1 point on a share nine times in ten, but another choice of orbitals often changes a share by 10 to 60% of itself, and typically moves a centre by 0.1 eV, or by 0.3 for an early metal's d and 0.7 for a metal's p."}, "notes": ["Our DFT code projects the states on free atoms' orbitals, made orthogonal by Löwdin's method, and our own script averages over energy, so counts and shares are approximate.", "A shell's centre is the mean energy of the middle 80% of its filled states, over all its element's atoms, and its marks are the means around their 10% and 90% points. Its count includes its share of the bonds, so a formally empty shell has one too.", "Energies are from the valence-band top, and states are counted down to −12 eV. A shell may have gaps between its marks, so its centre is a mean and needn't be a level. Weight in a distant band can pull a mark far out, and the centre too.", "The shares of the highest filled and the lowest empty state are means over any states that are degenerate with them. Those within 0.3 eV can differ, since a flatter band nearby can outweigh that state.", "The rest of the states lies in shells that aren't named, such as most elements' outer s, or in no orbital, as between the atoms.", "The remaining notes are on the crystal's structure and ground state.", "In a crystal of molecules, the gap in r²SCAN+rVV10 was typically 35 to 45% narrower than by G₀W₀ in our tests."], "caution": "Some of these results are doubtful; see the notes after them.", "structure": {"cell": {"a": 6.333, "b": 10.612, "c": 11.792, "alpha": 75.54, "beta": 89.17, "gamma": 77.34}, "sites": [["C", "2i", 0.0194, 0.3537, 0.4132], ["C", "2i", 0.0034, 0.8507, 0.6322], ["C", "2i", 0.0287, 0.6919, 0.9386], ["C", "2i", 0.0313, 0.1792, 0.0467], ["C", "2i", 0.0264, 0.06, 0.6884], ["C", "2i", 0.1001, 0.7196, 0.6309], ["C", "2i", 0.1182, 0.3547, 0.1159], ["C", "2i", 0.1196, 0.9278, 0.6881], ["C", "2i", 0.1326, 0.1247, 0.7498], ["C", "2i", 0.23, 0.2935, 0.4558], ["C", "2i", 0.2307, 0.0981, 0.0904], ["C", "2i", 0.3114, 0.1611, 0.454], ["C", "2i", 0.3298, 0.0577, 0.808], ["C", "2i", 0.3732, 0.1478, 0.1462], ["C", "2i", 0.4296, 0.6187, 0.3039], ["C", "2i", 0.4143, 0.9278, 0.7997], ["H", "2i", 0.0499, 0.5431, 0.5882], ["H", "2i", 0.0821, 0.8573, 0.9975], ["H", "2i", 0.1268, 0.8921, 0.3588], ["H", "2i", 0.0661, 0.2266, 0.7532], ["H", "2i", 0.0871, 0.4533, 0.1312], ["H", "2i", 0.1872, 0.6294, 0.9681], ["H", "2i", 0.2628, 0.6765, 0.6678], ["H", "2i", 0.2756, -0.0039, 0.083], ["H", "2i", 0.3301, 0.3471, 0.4899], ["H", "2i", 0.4143, 0.1072, 0.8565], ["H", "2i", 0.4236, 0.3125, 0.1899], ["H", "2i", 0.4746, 0.1106, 0.4889], ["O", "2i", 0.231, 0.3899, 0.8226], ["O", "2i", 0.4187, 0.7385, 0.083], ["O", "2i", 0.4926, 0.494, 0.1405], ["N", "2i", 0.1993, 0.0898, 0.4106], ["N", "2i", 0.312, 0.275, 0.1542], ["N", "2i", 0.3112, 0.8638, 0.742], ["S", "2i", 0.4587, 0.3849, 0.8407], ["F", "2i", 0.2254, 0.6026, 0.308], ["F", "2i", 0.4308, 0.7344, 0.3304], ["F", "2i", 0.4526, 0.4799, 0.6119]], "relaxed_in": "r²SCAN+rVV10", "starting_structure": "a measured one from the Crystallography Open Database"}, "values": {"filled_shells": {"C 2p": {"electrons_per_atom": 2.7, "centre_eV": -5.05, "lower_mark_eV": -10.1, "upper_mark_eV": -1.1}, "H 1s": {"electrons_per_atom": 0.7, "centre_eV": -5.96, "lower_mark_eV": -10.4, "upper_mark_eV": -3.3}, "O 2p": {"electrons_per_atom": 4.9, "centre_eV": -2.94, "lower_mark_eV": -6.5, "upper_mark_eV": -0.8}, "N 2p": {"electrons_per_atom": 3.6, "centre_eV": -4.46, "lower_mark_eV": -10.3, "upper_mark_eV": -0.6}, "S 3p": {"electrons_per_atom": 1.4, "centre_eV": -6.25, "lower_mark_eV": -10.2, "upper_mark_eV": -4.6}, "F 2p": {"electrons_per_atom": 5.1, "centre_eV": -6.23, "lower_mark_eV": -9.7, "upper_mark_eV": -4.4}}, "shares_within_0.3_eV_of_the_valence_band_top_percent": {"C 2p": 68, "N 2p": 24, "H 1s": 2, "the rest": 6}, "shares_within_0.3_eV_of_the_conduction_band_bottom_percent": {"C 2p": 72, "N 2p": 25, "the rest": 3}, "shares_of_the_highest_filled_state_percent": {"C 2p": 95, "N 2p": 3, "O 2p": 1, "the rest": 1}, "shares_of_the_lowest_empty_state_percent": {"C 2p": 69, "N 2p": 27, "the rest": 3}}, "ground_state": {"method": "r²SCAN+rVV10", "program": "our DFT code", "energy_above_hull_meV_per_atom": 282, "magnetic_order": "none"}, "notes_on_the_results": {"notes": ["What a shell has below the lowest energy that is counted, as in the 2s bands of N, O and F, is left out, so its count can be short. That limit may run through a band here, so the marks and centres of C 2p, H 1s, N 2p and S 3p may depend on it.", "The remaining notes are on the crystal's structure and ground state.", "Its volume ends 7% smaller than in the measured structure from which it began. The calculation leaves out thermal and zero-point expansion."]}, "run_times": {"this_property": ["Our DFT code, r²SCAN+rVV10 single point with density of states (76 atoms, 36 k-points, 270-point k-mesh for the density of states): 2.2 min on 16 vCPUs (AMD EPYC)."]}}